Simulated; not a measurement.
{"formula": "Pb3ZrF10", "space_group": "Cmcm", "property": "refractive index and optical absorption", "method": {"name": "r²SCAN by independent particles, moved to HSE06's gap, without excitons, local fields, phonons or spin–orbit coupling", "program": "dft", "known_error": "In our tests on 54 crystals with direct gaps over 1.2 eV, it missed the refractive index measured below the gap by 3% on average, while Abbe numbers were about a quarter too high, and absorption near the edge was often only half the measured."}, "notes": ["If p, d or f levels of Pb form a band edge, spin–orbit coupling mixes them, which can brighten a weak or forbidden transition, though not one that parity forbids, and can shrink the spread between polarisations.", "The onsets share the error of HSE06's gap. In our tests on ten halides of Tl or Pb, HSE06 without spin–orbit coupling missed the measured gap by 0.3 eV on average, either way.", "In our tests on five halides of Tl or Pb, HSE06's gap with the coupling was 0.4 to 1.0 eV narrower than the measured one.", "Coordinates of k are in the reciprocal axes of the conventional cell.", "The remaining notes are on the crystal's structure and ground state.", "The gap of a halide in r²SCAN is typically 25 to 35% too narrow, by our tests.", "With spin–orbit coupling a gap in r²SCAN is usually too narrow, so it needn't be nearer the real one than the gap without."], "caution": "Some of these results are doubtful; see the notes after them.", "values": {"refractive_index_at_long_wavelengths": 1.78, "electronic_permittivity": 3.16, "refractive_index_at_589_nm": 1.8, "refractive_index_at_589_nm_by_polarisation": {"along a": 1.8, "along b": 1.79, "along c": 1.81}, "birefringence_at_long_wavelengths": 0.021, "birefringence_at_589_nm": 0.022, "abbe_number": 44, "onset_of_direct_absorption_at_1_per_μm_eV": 6.26, "onset_above_band_gap_eV": 0.12, "onset_of_direct_absorption_at_10_per_μm_eV": 6.5, "direct_absorption_at_589_nm_per_μm": 0, "efficiency_of_an_ideal_solar_cell_0.5_μm_thick_by_direct_absorption_percent": 0.0}, "structure": {"cell": {"a": 10.547, "b": 12.744, "c": 6.013}, "sites": [["Pb", "4c", 0, 0.1115, 0.25], ["Pb", "8g", 0.2151, 0.394, 0.25], ["Zr", "4c", 0, 0.6821, 0.25], ["F", "8e", 0.1363, 0, 0], ["F", "8f", 0, 0.3981, 0.0457], ["F", "8g", 0.167, 0.5899, 0.25], ["F", "16h", 0.121, 0.2256, 0.5394]], "relaxed_in": "r²SCAN", "starting_structure": "a measured one from the Crystallography Open Database"}, "ground_state": {"method": "r²SCAN", "program": "dft", "energy_above_hull_meV_per_atom": 0, "magnetic_order": "none"}, "notes_on_the_results": {"notes": ["Every transition is moved up by 0.93 eV, which makes the least direct gap 6.26 eV, as in HSE06. The band gap in HSE06 is 6.14 eV, and without phonons nothing is absorbed between the two.", "The transition across r²SCAN's least direct gap, at a point near k = (0, 0.33, 0), is weak: its Kane energy 2|p|²/m is 0.43 eV, as a mean over polarisations (0.00 along a, 1.3 along b and 0.00 along c). The first transition at that point whose mean Kane energy is 1 eV or more lies 0.63 eV higher.", "Some polarisation reaches 1 per μm at 6.26 eV, and at 6.42 eV all of them do, a spread of 0.17 eV. By axis, it is first reached at 6.42 eV along a, 6.26 eV along b and 6.38 eV along c.", "Up to 13 eV, the mean ε₂, smoothed, has peaks of 3.2 at 7.2 eV and 5.5 at 9.1 eV.", "Spin–orbit coupling, which is left out, narrows the least direct gap by 0.42 eV, and may move the onsets by as much."]}, "run_times": {"this_property": ["HSE06 single point with band energies (28 atoms, 3×3×3 k-mesh, bands at 6 k-points): 40 s on 16 vCPUs (AMD EPYC).", "r²SCAN single point with independent-particle optics, 2 runs (28 atoms, 48 k-points): 39 s (1 k-point for the optics, 64 empty bands) and 27 min (96 empty bands) on 4 vCPUs (AMD EPYC).", "Together these used 2.0 vCPU-hours."]}}